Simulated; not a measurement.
{"formula": "Mg3Ni2Rh", "space_group": "P-3m1", "property": "relaxed structure and formation energy", "method": {"name": "r²SCAN", "program": "dft", "known_error": "On alloys and other crystals with few anions or none in our tests, it missed measured formation enthalpies by 0.05 eV per atom and volumes by 1.5% on average. Its competing phases and elements may have used any of our builds. Put on one zero, their energies agreed within 0.13 meV per atom in nine of ten, but about one magnetic run in fifty ended in another state."}, "notes": ["A learned potential took the relaxation's first steps, and DFT finished it. No distortion of lower symmetry was looked for, except any that an order of spins or orbitals brings, so the crystal may be unstable against one.", "The hull is built from a list of measured and predicted phases of these elements, in the same method. Most of those were relaxed by a learned potential and then loosely by DFT, which in a few left the potential's cell as it was.", "In our tests the cohesive energies of 22 transition metals missed by 0.4 eV per atom on average, and a compound carries its elements' errors in proportion.", "The states at the Fermi level are averaged over about 0.1 eV.", "A label such as Mg1 counts that element's sites, in the structure's order.", "The formation energy is relative to hcp Mg, ferromagnetic fcc Ni and fcc Rh.", "Our list of phases has no other structure of this formula, so none was compared."], "structure": {"cell": {"a": 4.296, "c": 10.513}, "sites": [["Mg", "2c", 0, 0, 0.2485], ["Mg", "2d", "1/3", "2/3", 0.082], ["Mg", "2d", "1/3", "2/3", 0.5834], ["Ni", "1a", 0, 0, 0], ["Ni", "1b", 0, 0, 0.5], ["Ni", "2d", "1/3", "2/3", 0.8357], ["Rh", "2d", "1/3", "2/3", 0.3317]], "relaxed_in": "r²SCAN", "before_relaxation": {"source": "a calculated one from the Alexandria database", "space_group": "P-3m1", "cell": {"a": 4.336, "c": 10.662}, "sites": [["Mg", "2c", 0, 0, 0.2487], ["Mg", "2d", "1/3", "2/3", 0.0821], ["Mg", "2d", "1/3", "2/3", 0.5832], ["Ni", "1a", 0, 0, 0], ["Ni", "1b", 0, 0, 0.5], ["Ni", "2d", "1/3", "2/3", 0.8354], ["Rh", "2d", "1/3", "2/3", 0.3315]]}}, "values": {"formation_energy_eV_per_atom": -0.25, "energy_above_hull_meV_per_atom": 48, "cohesive_energy_eV_per_atom": 3.56, "band_gap_eV": 0.0, "states_at_fermi_level_per_eV_per_atom": 0.19, "unenhanced_sommerfeld_coefficient_mJ_per_K2_per_mol_of_atoms": 0.45, "density_g_per_cm3": 5.8, "volume_Å3_per_atom": 14.0, "magnetic_order": "none", "dimensions_of_bonding": 3, "is_polar": false, "nearest_neighbours_Å": {"Mg–Ni": 2.59, "Mg–Rh": 2.63}, "neighbours": {"Mg1": "5 Ni (1 at 2.61, 3 at 2.63 and 1 at 2.64 Å), 3 Rh at 2.63 Å and 6 Mg (3 at 3.04 and 3 at 3.05 Å)", "Mg2": "7 Ni (1 at 2.59 and 6 at 2.63 Å), 1 Rh at 2.63 Å and 6 Mg (3 at 3.02 and 3 at 3.04 Å)", "Mg3": "4 Ni (3 at 2.63 and 1 at 2.65 Å), 4 Rh (3 at 2.64 and 1 at 2.65 Å) and 6 Mg (3 at 3.04 and 3 at 3.05 Å)", "Ni1": "8 Mg (2 at 2.61 and 6 at 2.63 Å) and 6 Ni at 3.02 Å", "Ni2": "8 Mg (6 at 2.63 and 2 at 2.64 Å) and 6 Rh at 3.05 Å", "Ni3": "8 Mg (1 at 2.59, 6 at 2.63 and 1 at 2.65 Å), 3 Ni at 3.02 Å and 3 Rh at 3.04 Å", "Rh": "8 Mg (4 at 2.63, 3 at 2.64 and 1 at 2.65 Å) and 6 Ni (3 at 3.04 and 3 at 3.05 Å)"}, "lowest_mixture_of_other_formulas": [{"formula": "MgNi2", "space_group": "P6_3/mmc", "share_of_atoms": 0.5, "formation_energy_eV_per_atom": -0.167, "structure_is_from": "the Materials Project"}, {"formula": "Mg2Rh", "space_group": "I4/mmm", "share_of_atoms": 0.5, "formation_energy_eV_per_atom": -0.429, "structure_is_from": "the Materials Project"}], "energy_above_that_mixture_meV_per_atom": 48}, "notes_on_the_results": {"notes": ["No lower state came from starting with parallel spins."]}, "run_times": {"relaxation_and_ground_state": ["The learned potential PET-OMat, first guess at the structure, which DFT may not use (12 atoms): 10 s on 4 vCPUs (Intel Xeon).", "r²SCAN single point, 5 runs (12 atoms): from 11 s (81 k-points, spin-polarised) to 22 s (243 k-points, spin-polarised, light settings) on 4 vCPUs (AMD EPYC), summing to 79 s.", "r²SCAN relaxation (12 atoms, 243 k-points, 4 steps): 7 s on 16 vCPUs (AMD EPYC).", "r²SCAN single point with band energies (12 atoms, 243 k-points, bands at 139 k-points): 11 s on 16 vCPUs (AMD EPYC).", "Together these used 11 vCPU-minutes."]}}